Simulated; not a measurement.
{"material": "Ag₉In₄ with Zn on 7 of 36 Ag sites and Bi on 2 of 16 In sites", "family": "alloyed compounds of solder joints and wire bonds", "design": {"compound": "Ag9In4", "pad_additive": "Zn", "pad_percent": 20, "solder_additive": "Bi", "solder_percent": 10}, "formula": "Ag29Zn7In14Bi2", "started_from": "a measured structure of the plain compound (Brandon et al., Acta Crystallographica B, 1977; Crystallography Open Database 2105384)", "space_group_of_that_start": "P-43m", "method": "r²SCAN, at 0 K, with the cell and atoms relaxed and without spin–orbit coupling", "check_against_measurements": {"summary": "For plain compounds the change of volume passed its check against diffraction, where differences between two missed by 1.6 percentage points (root mean square, 106 crystals), or 2.1 for those of Fe and Co (19). So did an additive's effect on it in alloys without Fe or Co, missing by 0.8 in 10 series. The heat was compared with calorimetry on 52 crystals, and on 11 additions, whose effects it missed by 3.7 kJ for each mole of atoms, against a bar of 2.5, and the energy above rivals is unchecked.", "properties": {"change of volume": {"bar": "missed, with an error in an additive's effect of 1.01 percentage points in alloys with Fe or Co, the only ones that missed, against a bar of 1 and 1.7 for predicting no change", "least_change_taken_as_resolved": "2.2 percentage points"}, "heat of reaction": {"bar": "missed, with an error in a change of 11 kJ for each mole of atoms, against a bar of 8 and 27 for predicting no change", "least_change_taken_as_resolved": "11.1 kJ/mol of atoms"}}}, "warnings": "The compound is in the lowest of the ordered structures that were tried, which isn't always the one that is known, and it may form only when hot or under pressure. Most measured compounds of Cu, Ni, Fe and Co give out more heat than is calculated, so a positive heat needn't mean that one doesn't form. The rivals are the elements and a list of binary compounds, calculated in the same way, with no solid solutions or ternary compounds. Phonons aren't tested.", "volume_change_on_forming_from_the_solid_elements_percent": -5.36, "heat_of_formation_kJ_per_mole_of_atoms": -0.79, "energy_above_its_rivals_kJ_per_mole_of_atoms": 3.93, "rivals_lowest_mixture_by_shares_of_the_atoms": {"Ag5Zn8": 0.219, "Ag9In4": 0.665, "AgIn2": 0.039, "InBi": 0.077}, "largest_move_of_an_atom_on_relaxing_angstrom": 0.68, "largest_strain_of_the_cells_shape_percent": 0.8, "passes_the_test_of_stability": false, "test_of_stability": "On relaxing, no atom moves by over 0.6 Å and the cell's shape strains by at most 12%. The crystal also lies at most 5 kJ for each mole of atoms above its rivals, or, if the compound without additives already lies above its own rivals, at most 5 kJ more than that.", "volume_cubic_angstrom_per_atom": 18.998, "density_g_per_cm3": 9.432, "structure_before_relaxing": {"cell_angstrom": [[9.9554, 0.0, 0.0], [0.0, 9.9554, 0.0], [0.0, 0.0, 9.9554]], "symbols": ["Zn", "Zn", "Zn", "Zn", "Ag", "Ag", "Ag", "Ag", "Ag", "Ag", "Ag", "Ag", "Ag", "Ag", "Ag", "Ag", "Ag", "Ag", "Ag", "Ag", "Ag", "Ag", "Ag", "Ag", "Ag", "Ag", "Ag", "Zn", "Zn", "Ag", "Ag", "Ag", "Ag", "Zn", "Ag", "Ag", "In", "Bi", "In", "In", "Bi", "In", "In", "In", "In", "In", "In", "In", "In", "In", "In", "In"], "fractional_positions": [[0.105, 0.105, 0.105], [0.105, 0.895, 0.895], [0.895, 0.895, 0.105], [0.895, 0.105, 0.895], [0.338, 0.338, 0.338], [0.338, 0.662, 0.662], [0.662, 0.662, 0.338], [0.662, 0.338, 0.662], [0.818, 0.818, 0.818], [0.818, 0.182, 0.182], [0.182, 0.182, 0.818], [0.182, 0.818, 0.182], [0.354, 0.0, 0.0], [0.0, 0.646, 0.0], [0.646, 0.0, 0.0], [-0.0, 0.354, 0.0], [0.0, 0.0, 0.646], [0.0, 0.0, 0.354], [0.145, 0.5, 0.5], [0.5, 0.855, 0.5], [0.855, 0.5, 0.5], [0.5, 0.145, 0.5], [0.5, 0.5, 0.855], [0.5, 0.5, 0.145], [0.18, 0.18, 0.534], [0.18, 0.82, 0.466], [0.82, 0.82, 0.534], [0.82, 0.18, 0.466], [0.534, 0.18, 0.18], [0.466, 0.18, 0.82], [0.534, 0.82, 0.82], [0.466, 0.82, 0.18], [0.18, 0.534, 0.18], [0.82, 0.466, 0.18], [0.82, 0.534, 0.82], [0.18, 0.466, 0.82], [0.622, 0.622, 0.622], [0.622, 0.378, 0.378], [0.378, 0.378, 0.622], [0.378, 0.622, 0.378], [0.308, 0.308, 0.03], [0.308, 0.692, 0.97], [0.692, 0.692, 0.03], [0.692, 0.308, 0.97], [0.03, 0.308, 0.308], [0.97, 0.308, 0.692], [0.03, 0.692, 0.692], [0.97, 0.692, 0.308], [0.308, 0.03, 0.308], [0.692, 0.97, 0.308], [0.692, 0.03, 0.692], [0.308, 0.97, 0.692]]}, "structure_after_relaxing": {"cell_angstrom": [[9.9605, 0.0529, 0.0239], [0.0525, 9.979, -0.0497], [0.023, -0.0496, 9.9397]], "symbols": ["Zn", "Zn", "Zn", "Zn", "Ag", "Ag", "Ag", "Ag", "Ag", "Ag", "Ag", "Ag", "Ag", "Ag", "Ag", "Ag", "Ag", "Ag", "Ag", "Ag", "Ag", "Ag", "Ag", "Ag", "Ag", "Ag", "Ag", "Zn", "Zn", "Ag", "Ag", "Ag", "Ag", "Zn", "Ag", "Ag", "In", "Bi", "In", "In", "Bi", "In", "In", "In", "In", "In", "In", "In", "In", "In", "In", "In"], "fractional_positions": [[0.09369, 0.09686, 0.09702], [0.09377, 0.90437, 0.90518], [0.90249, 0.90856, 0.0958], [0.90287, 0.09877, 0.90573], [0.33655, 0.32889, 0.34227], [0.33324, 0.66699, 0.66958], [0.67547, 0.66227, 0.32805], [0.67086, 0.32704, 0.65758], [0.83076, 0.83664, 0.82721], [0.82951, 0.17262, 0.1698], [0.16895, 0.16511, 0.82971], [0.16289, 0.83139, 0.17085], [0.34636, -0.01067, -0.00476], [0.00182, 0.65206, -0.00138], [0.64768, 0.01263, -0.00114], [0.00042, 0.3527, 0.00938], [0.00034, -0.00152, 0.65055], [-0.00782, 0.00322, 0.35187], [0.14746, 0.50088, 0.50123], [0.50937, 0.85367, 0.50274], [0.8643, 0.50153, 0.51561], [0.48554, 0.13473, 0.50259], [0.5039, 0.50547, 0.85389], [0.49638, 0.54015, 0.13592], [0.15812, 0.20309, 0.53639], [0.15774, 0.79876, 0.46895], [0.83736, 0.79808, 0.53026], [0.86452, 0.19859, 0.48538], [0.5108, 0.12102, 0.20442], [0.47435, 0.14996, 0.79549], [0.53145, 0.83904, 0.80177], [0.46302, 0.83754, 0.2054], [0.19704, 0.53934, 0.1787], [0.80152, 0.49119, 0.12754], [0.799, 0.53583, 0.83767], [0.18937, 0.4701, 0.83006], [0.62371, 0.61985, 0.62079], [0.64697, 0.35074, 0.34066], [0.37835, 0.37199, 0.6306], [0.3835, 0.62017, 0.38556], [0.33153, 0.2973, 0.04064], [0.31441, 0.70265, 0.96002], [0.68009, 0.72778, 0.03577], [0.67609, 0.29592, 0.95698], [0.03763, 0.32608, 0.29604], [0.95927, 0.32127, 0.72083], [0.03957, 0.68204, 0.70663], [0.95985, 0.67262, 0.29395], [0.27818, 0.03389, 0.32941], [0.70937, 0.95888, 0.32154], [0.70797, 0.03635, 0.6662], [0.29234, 0.95568, 0.67711]]}, "additives_sites": "One ordered arrangement, the lowest that the learned potential PET-MAD found on relaxing candidates. It also gave the starting volume.", "run_times": ["search of arrangements with the learned potential PET-MAD (52 atoms): 352 s on 16 vCPUs (AMD EPYC).", "r²SCAN relaxation of the cell (52 atoms): 4,815 s on 16 vCPUs (Intel Xeon).", "r²SCAN relaxation of the cell, 2 runs (52 atoms): 4,597 to 5,158 s each on 60 vCPUs (AMD EPYC, Intel Xeon).", "r²SCAN bands in the DFT code (52 atoms): 383 s on 60 vCPUs (Intel Xeon)."]}